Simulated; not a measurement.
{"formula": "Bi3InO6", "space_group": "R-3", "property": "point defect", "of": {"defect": "Pb on Bi's site"}, "method": {"name": "HSE06 supercell at one k-point, with the atoms held where r²SCAN left them after a search in PBEsol, and corrected for its size", "program": "VASP 6.6.1, with our DFT code for the band gap and the permittivities, and pydefect 0.10.1 for the correction", "known_error": "Only two deep acceptors' levels were checked, which were 0.06 and 0.13 eV deeper than measured."}, "notes": ["Charges from +1 to −1 were calculated, in a supercell of 60 atoms whose images lie 10.3 Å apart. There, at one mean-value k-point, away from Γ, VASP relaxed nine defect structures with PBEsol, and then, with r²SCAN, the best at each charge that the defect held. A relaxation stops, often at its first step in the second functional, once it is predicted to gain under 4 meV more in the first or 8 meV in the second, and that gain is counted. One that runs out of steps may have up to 50 meV left. The size correction (after Kumagai and Oba) uses a static permittivity of 15 to 28 by axis.", "Spin–orbit coupling is left out, and could move a level in the 6p shell of Pb by half an eV or more, though hardly one in its 6s shell.", "Only the nearest neighbours are listed, so longer bonds may be left out.", "In such a compound of Bi, HSE06's gap may be too wide as well as too narrow, and the levels' depths err with it.", "The remaining notes are on the crystal's structure and ground state.", "With spin–orbit coupling a gap in r²SCAN is usually too narrow, so it needn't be nearer the real one than the gap without."], "values": {"host_band_gap_eV": 3.38, "stable_charges": [1, -1], "transition_levels": [{"charges": "+1/-1", "above_valence_band_eV": 1.06, "below_conduction_band_eV": 2.32}]}, "structure": {"cell": {"a": 10.327, "c": 10.749}, "sites": [["Bi", "18f", 0.05, 0.2571, 0.2031], ["In", "3a", 0, 0, 0], ["In", "3b", 0, 0, 0.5], ["O", "18f", 0.0202, 0.1725, 0.8715], ["O", "18f", 0.0562, 0.2017, 0.3936]], "relaxed_in": "r²SCAN", "starting_structure": "a calculated one from the Alexandria database"}, "ground_state": {"method": "r²SCAN", "program": "our DFT code", "energy_above_hull_meV_per_atom": 59, "magnetic_order": "none"}, "notes_on_the_results": {"notes": ["VASP then ran HSE06 on four of the defect's structures and on the perfect cell, with the atoms held. Those are the states that were stable in r²SCAN or might become so, and the hybrid hasn't tested any other charge. The valence-band top is the perfect cell's highest level, moved by r²SCAN's step from its k-point to the true top, and the gap of 3.4 eV is HSE06's by our DFT code. These values leave out spin–orbit coupling, which narrows the ground state's gap by 0.23 eV.", "As the Fermi level rises through the gap, the defect's charge goes from +1 to −1. (+1/−1) lies 1.06 eV above the valence-band top and 2.32 eV below the conduction-band bottom. It takes more than one electron at once (negative U), and there the charge 0 lies 0.21 eV higher.", "Counting from the valence-band top, the study from r²SCAN's energies, in the same gap, has (+1/−1) at 1.08 eV.", "At a charge of −1, it has 5 O at 2.31 to 2.69 Å, where Bi had 5 O at 2.14 to 2.72 Å. At a charge of +1, it has 6 O at 2.17 to 2.38 Å, where Bi had 4 O at 2.14 to 2.42 Å.", "The remaining notes are on the crystal's structure and ground state.", "Without spin–orbit coupling, a wide gap in r²SCAN of an oxide of Bi is typically within about 10% of the measured edge of absorption."]}, "run_times": {"this_property": ["Our DFT code, r²SCAN single point (20 atoms, 54 k-points): 14 s on 4 vCPUs (Intel Xeon Platinum 8488C).", "Our DFT code, HSE06 single point with band energies (20 atoms, 54 k-points, bands at 3 k-points): 2.9 min on 16 vCPUs (AMD EPYC).", "Our DFT code, r²SCAN single point with band energies (20 atoms, 81 k-points, bands at 4 k-points): 11 s on 4 vCPUs (Intel Xeon 6975P-C).", "Our DFT code, r²SCAN DFPT Γ-point phonons, permittivity and Born charges with their ground state (20 atoms, 54 k-points, further k-points of its own for the field's response): 74 s on 16 vCPUs (AMD EPYC).", "pydefect, finite-size charge corrections, 17 runs: 2 to 3 s each on 4 vCPUs, summing to 37 s.", "Its runs, timed or not, include those on the perfect crystal, and the semilocal search for the defect's structures."]}}